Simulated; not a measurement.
{"formula": "Hf2CrAl", "space_group": "P4/mmm", "property": "magnetocrystalline anisotropy and orbital moments", "method": {"name": "r²SCAN with spin–orbit coupling, in the projected form, by second variation, summed by tetrahedra", "program": "dft", "known_error": "On 20 ferromagnetic metals in our tests, given their measured structures and orders, it had the measured easy direction for 16 and the anisotropy constant within a factor of two for 10, but another order can reverse its sign. r²SCAN has no unique form for spins that can tilt. On 60 random magnets with small cells, in the DFT code but with smearing, older PAW data and coarser k-meshes, the spin–orbit part in its multicollinear form, which we trust less, differed from the projected form's by a median of 21%, and had the other sign for 6. In the projected form, second variation came within 10% of self-consistent runs for 56 of the 58 of those that had both."}, "notes": ["With so heavy an element, second variation can be a third off a self-consistent result.", "The anisotropy is for 0 K, and includes the dipolar energy. We haven't tested the orbital moments against measurements.", "The remaining notes are on the crystal's structure and ground state.", "r²SCAN puts the magnetic metals Cr, Fe and Co too low in energy beside many of their compounds, so one that has been made can seem unstable, most of all where that element is among its competing phases.", "r²SCAN can give a metal moments that are too large, or that the real one lacks, and can choose the wrong order."], "caution": "The crystal's structure or ground state is in some doubt; see the notes after the results.", "structure": {"cell": {"a": 3.295, "c": 6.505}, "sites": [["Hf", "2g", 0, 0, 0.2329], ["Cr", "1c", 0.5, 0.5, 0], ["Al", "1d", 0.5, 0.5, 0.5]], "relaxed_in": "r²SCAN", "starting_structure": "a calculated one from the Alexandria database"}, "values": {"anisotropy_constant_MJ_per_m3": -3.01, "anisotropy_energy_meV_per_magnetic_atom": -1.3, "easy_plane_at_right_angles_to": "c", "direction_is_clear_of_the_k_point_error": true, "spin_magnetisation_T": 0.12, "orbital_moments_μB": {"spins along c": {"Hf": -0.017, "Cr": -0.026, "Al": -0.002}, "spins along a": {"Hf": -0.019, "Cr": -0.05, "Al": 0.002}}}, "ground_state": {"method": "r²SCAN", "program": "dft", "energy_above_hull_meV_per_atom": 121, "magnetic_order": "ferromagnetic", "kind_of_order_is_decided_in_this_method": false}, "notes_on_the_results": {"notes": ["Spin–orbit coupling is added to the collinear state by second variation. In r²SCAN the spin moments within atomic spheres are Hf −0.13, Cr 1.16 μB.", "The spins lie in the plane at right angles to c. Along c they cost 1.33 meV per magnetic atom more, so K = −3.01 MJ/m³, to within about 0.09 from the k-points and how they are summed.", "In meV per magnetic atom, the energy along a less that along c is made of −1.40 from spin–orbit coupling in second variation with smearing, +0.07 from removing the smearing and −0.01 from the dipolar fields between the atoms (without a sample's shape). Half the change in each element's spin–orbit energy is Hf −1.36, Cr +0.01, Al +0.00. That splits what two elements cause together equally between them, and would add up to the first part if second order were exact.", "Orbital moments are means over a site's atoms, projected on orthogonalised (Löwdin) atomic orbitals, in second variation, and positive where parallel to the atom's spin.", "The anisotropy field 2|K|/M would be 62.7 T, but no field, magnetic hardness or energy product is given as a value where μ₀M is under 0.2 T.", "The dipolar part is summed over the spin density of the run without spin–orbit coupling. It leaves out each atom's field on itself, taking an atom to be all the points that lie nearest to it.", "In its projected form, r²SCAN sees the spin density only along the direction that is being tested, so a tilt of the spins away from that direction has no exchange field.", "The finest k-mesh has 4,096 points. The directions' energies are summed on it by tetrahedra, which have no smearing but converge more slowly with the k-mesh. The density, the spin and orbital moments and the elements' shares have a Gaussian smearing of 0.1 eV. The PAW data and the cutoff, of 528 eV, are the defaults of the DFT code.", "The remaining notes are on the crystal's structure and ground state.", "The magnetic order is undecided, since the lowest states are too close to rank with confidence."]}, "run_times": {"this_property": ["r²SCAN single point (4 atoms, 512 k-points, spin-polarised): 16 s on 4 vCPUs (Intel Xeon).", "NumPy and SciPy, dipolar sum over the spin density: 2 s on 4 vCPUs (Intel Xeon).", "r²SCAN single point with force-theorem magnetic anisotropy, continued from the converged state (4 atoms, 512 k-points, 4,096-point k-mesh for the non-self-consistent bands, spin-polarised): 88 s on 4 vCPUs (Intel Xeon).", "Together these used 7.1 vCPU-minutes."]}}